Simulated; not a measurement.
{"formula": "K4SnTe2Se2", "space_group": "Pnma", "property": "relaxed structure and formation energy", "method": {"name": "r²SCAN+rVV10", "program": "dft"}, "notes": ["A learned potential took the relaxation's first steps, and DFT finished it. No distortion of lower symmetry was looked for, except any that an order of spins or orbitals brings, so the crystal may be unstable against one.", "The values with spin–orbit coupling rest on a further run, with no atom moved. All the others leave it out.", "The hull is built from a list of measured and predicted phases of these elements, in the same method. Most of those were relaxed by a learned potential and then loosely by DFT, which in a few left the potential's cell as it was.", "A label such as K1 counts that element's sites, in the structure's order.", "Our list of phases has no other structure of this formula, so none was compared.", "The gap in r²SCAN+rVV10 is typically 20 to 30% too narrow, by our tests.", "With spin–orbit coupling a gap in r²SCAN+rVV10 is usually too narrow, so it needn't be nearer the real one than the gap without."], "caution": "Some of these results are doubtful; see the notes after them.", "structure": {"cell": {"a": 14.754, "b": 10.618, "c": 8.433}, "sites": [["K", "4a", 0, 0, 0], ["K", "4c", 0.0671, 0.25, 0.4777], ["K", "8d", 0.2283, 0.5349, 0.6446], ["Sn", "4c", 0.3389, 0.25, 0.7643], ["Te", "4c", 0.1618, 0.25, 0.877], ["Te", "4c", 0.3325, 0.25, 0.4356], ["Se", "8d", 0.0822, 0.5536, 0.3564]], "relaxed_in": "r²SCAN+rVV10", "before_relaxation": {"source": "a calculated one from the Materials Project", "space_group": "Pnma", "cell": {"a": 15.246, "b": 10.834, "c": 8.566}, "sites": [["K", "4a", 0, 0, 0], ["K", "4c", 0.0649, 0.25, 0.4818], ["K", "8d", 0.2287, 0.5368, 0.6449], ["Sn", "4c", 0.3383, 0.25, 0.7626], ["Te", "4c", 0.1648, 0.25, 0.8732], ["Te", "4c", 0.3341, 0.25, 0.436], ["Se", "8d", 0.0842, 0.555, 0.3555]]}}, "values": {"formation_energy_eV_per_atom": -1.12, "energy_above_hull_meV_per_atom": 0, "cohesive_energy_eV_per_atom": 3.07, "band_gap_eV": 1.95, "gap_is_direct": true, "least_direct_gap_eV": 1.95, "density_g_per_cm3": 3.46, "volume_Å3_per_atom": 36.7, "magnetic_order": "none", "formation_energy_with_spin_orbit_eV_per_atom": -1.117, "band_gap_with_spin_orbit_eV": 1.84, "least_direct_gap_with_spin_orbit_eV": 1.84, "dimensions_of_bonding": 3, "is_polar": false, "nearest_neighbours_Å": {"Sn–Se": 2.51, "Sn–Te": 2.77, "K–Se": 3.25}, "neighbours": {"K1": "2 Se at 3.29 Å (180° apart) and 4 Te (2 at 3.67 and 2 at 3.72 Å) [KSe₂Te₄ octahedron, angles 76 to 104°]", "K2": "4 Se (2 at 3.34 and 2 at 3.39 Å) and 2 Te at 3.65 and 3.93 Å", "K3": "2 Se at 3.25 and 3.45 Å, 4 Te at 3.47 to 3.82 Å and 1 Sn at 3.58 Å [KSe₂Te₄ octahedron, uneven bonds, angles 72 to 108°]", "Sn": "2 Se at 2.51 Å (112° apart) and 2 Te at 2.77 and 2.78 Å [SnSe₂Te₂ tetrahedron]", "Te1 and Te2": "1 Sn at 2.77 to 2.78 Å and 7 K at 3.47 to 3.93 Å", "Se": "1 Sn at 2.51 Å and 5 K at 3.25 to 3.45 Å"}, "lowest_mixture_of_other_formulas": [{"formula": "K4SnSe4", "space_group": "Pnma", "share_of_atoms": 0.5, "formation_energy_eV_per_atom": -1.205, "structure_is_from": "the Materials Project"}, {"formula": "K3SnTe3", "space_group": "P2_1/c", "share_of_atoms": 0.389, "formation_energy_eV_per_atom": -0.986, "structure_is_from": "the Materials Project"}, {"formula": "K2Te2", "space_group": "Pbam", "share_of_atoms": 0.111, "formation_energy_eV_per_atom": -1.014, "structure_is_by_analogy": true}], "energy_above_that_mixture_meV_per_atom": -21}, "notes_on_the_results": {"notes": ["The formation energy is relative to bcc K, grey Sn, trigonal Te and trigonal Se.", "The relaxed crystal is itself among the listed phases, one from the Materials Project, and the Materials Project or the COD lists a sample in its space group.", "No moments survive from a start with parallel spins.", "The band gap is direct, at Γ.", "Its band edges weren't searched for again with spin–orbit coupling, so its gap with that may be too wide."], "on_the_method": {"known_error": "On compounds with a large volume per atom in our tests, it missed measured formation enthalpies by 0.06 eV per atom and volumes by 1.7% on average. Its competing phases and elements may have used any of our builds. Put on one zero, their energies agreed within 0.13 meV per atom in nine of ten, but about one magnetic run in fifty ended in another state."}}, "run_times": {"relaxation_and_ground_state": ["The learned potential PET-MAD, first guess at the structure, which DFT may not use (36 atoms): 12 s on 4 vCPUs (AMD EPYC).", "r²SCAN+rVV10 single point (36 atoms, 8 k-points, spin-polarised): 17 s on 16 vCPUs (AMD EPYC).", "r²SCAN+rVV10 single point (36 atoms, 8 k-points): 34 s on 4 vCPUs (AMD EPYC).", "r²SCAN+rVV10 relaxation, 2 runs (36 atoms): 31 s (36 k-points, 2 steps) and 33 s (8 k-points, 8 steps) on 16 vCPUs (AMD EPYC).", "r²SCAN+rVV10 single point with band energies, 2 runs (36 atoms, 8 k-points): 16 s (bands at 5 k-points) and 42 s (bands at 52 k-points) on 16 vCPUs (AMD EPYC).", "r²SCAN+rVV10+SOC single point with band energies (36 atoms, 8 k-points, bands at 11 k-points): 78 s on 16 vCPUs (AMD EPYC).", "Together these used 61 vCPU-minutes."]}}